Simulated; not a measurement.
{"formula": "Sn2O(PO4)2", "space_group": "Pnma", "property": "electric field gradients and quadrupole couplings", "method": {"name": "r²SCAN", "program": "dft", "known_error": "In our tests on 74 crystals, 83 quadrupole couplings of various elements lay typically 10% from the measured ones, and within 25% four times in five, though small ones can be far off."}, "notes": ["The gradients are for atoms at rest. Vzz is the tensor's principal value of largest size. A coupling is the size of eQVzz/h, for the isotope's tabulated quadrupole moment Q (Stone, IAEA, INDC(NDS)-0833, 2021). A site's number counts its element's sites in the structure's order.", "Spin–orbit coupling is left out, which can move the gradients at and beside Sn. In our tests it moved some heavy elements' by next to nothing, and Bi's in Bi₂Se₃ by over half.", "The remaining notes are on the crystal's structure and ground state.", "The gap in r²SCAN is typically 20 to 30% too narrow, by our tests."], "caution": "Some of these results are doubtful; see the notes after them.", "values": {"sites": {"Sn1": {"Vzz_1e21_V_per_m2": 17.1, "asymmetry": 0.49}, "Sn2": {"Vzz_1e21_V_per_m2": -6.37, "asymmetry": 0.24}, "P1": {"Vzz_1e21_V_per_m2": 1.74, "asymmetry": 0.95}, "P2": {"Vzz_1e21_V_per_m2": 4.01, "asymmetry": 0.33}, "O1": {"Vzz_1e21_V_per_m2": 12.6, "asymmetry": 0.1, "Vzz_axis": "towards a neighbouring P", "isotope": "17O", "quadrupole_coupling_size_MHz": 7.82, "highest_NQR_line_MHz": 2.34}, "O2": {"Vzz_1e21_V_per_m2": -11.6, "asymmetry": 0.06, "Vzz_axis": "at 88° to its shortest bond (to Sn)", "isotope": "17O", "quadrupole_coupling_size_MHz": 7.21, "highest_NQR_line_MHz": 2.16}, "O3": {"Vzz_1e21_V_per_m2": 9.34, "asymmetry": 0.72, "Vzz_axis": "at 29° to its shortest bond (to P)", "isotope": "17O", "quadrupole_coupling_size_MHz": 5.78, "highest_NQR_line_MHz": 1.6}, "O4": {"Vzz_1e21_V_per_m2": 9.25, "asymmetry": 0.72, "Vzz_axis": "at 29° to its shortest bond (to P)", "isotope": "17O", "quadrupole_coupling_size_MHz": 5.72, "highest_NQR_line_MHz": 1.59}, "O5": {"Vzz_1e21_V_per_m2": -10.3, "asymmetry": 0.71, "Vzz_axis": "at 80° to its shortest bond (to P)", "isotope": "17O", "quadrupole_coupling_size_MHz": 6.37, "highest_NQR_line_MHz": 1.77}, "O6": {"Vzz_1e21_V_per_m2": 11.7, "asymmetry": 0.2, "Vzz_axis": "at 13° to its shortest bond (to P)", "isotope": "17O", "quadrupole_coupling_size_MHz": 7.22, "highest_NQR_line_MHz": 2.15}, "O7": {"Vzz_1e21_V_per_m2": 12.0, "asymmetry": 0.27, "Vzz_axis": "at 19° to its shortest bond (to P)", "isotope": "17O", "quadrupole_coupling_size_MHz": 7.43, "highest_NQR_line_MHz": 2.2}}}, "structure": {"cell": {"a": 14.287, "b": 6.517, "c": 7.948}, "sites": [["Sn", "4a", 0, 0, 0], ["Sn", "4c", 0.1233, 0.25, 0.3536], ["P", "4c", 0.306, 0.25, 0.4183], ["P", "4c", 0.4406, 0.25, 0.8507], ["O", "4c", 0.0095, 0.25, 0.5058], ["O", "4c", 0.0408, 0.25, 0.1425], ["O", "4c", 0.2223, 0.25, 0.5424], ["O", "4c", 0.2559, 0.25, 0.2459], ["O", "4c", 0.4977, 0.25, 0.6765], ["O", "8d", 0.1202, 0.5605, 0.3455], ["O", "8d", 0.1332, 0.556, 0.9409]], "relaxed_in": "r²SCAN", "starting_structure": "a calculated one from the Materials Project"}, "ground_state": {"method": "r²SCAN", "program": "dft", "energy_above_hull_meV_per_atom": 74, "magnetic_order": "none"}, "notes_on_the_results": {"notes": ["By Löwdin's projections, O1's p orbital along the axis of Vzz holds 1.52 electrons, and the two across it 1.82 each on average; O6's p orbital along the axis of Vzz holds 1.51 electrons, and the two across it 1.80 each on average; O7's p orbital along the axis of Vzz holds 1.50 electrons, and the two across it 1.80 each on average. These counts move charge from anions to cations, so they compare only between sites with like neighbours, and to about 0.03 electron. In our tests such counts followed large changes of a gradient, but not always those of about 10%.", "Where the asymmetry is near 1, Vzz's sign and axis say little."]}, "run_times": {"this_property": ["r²SCAN single point with electric field gradients (52 atoms, 60 k-points): 35 s on 16 vCPUs (Intel Xeon).", "r²SCAN single point (52 atoms, 60 k-points): 74 s on 16 vCPUs (Intel Xeon).", "Together these used 29 vCPU-minutes."]}}